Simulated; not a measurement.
{"formula": "LaCu2In", "space_group": "Pmma", "property": "magnetic ground state among collinear orders", "method": {"name": "r²SCAN", "program": "dft", "known_error": "On metals with no moment on V to Ni or in an f shell in our tests, it told rightly whether a magnet has a net moment or is an antiferromagnet in 4 of 7, gave moments to 7 of 18 that have no magnetic order, and made weak magnets' moments several times too large. Its competing phases and elements may have used any of our builds. Put on one zero, their energies agreed within 0.13 meV per atom in nine of ten, but about one magnetic run in fifty ended in another state."}, "notes": ["This is the lowest state found from seven collinear starts."], "caution": "Some of these results are doubtful; see the notes after them.", "structure": {"cell": {"a": 5.265, "b": 4.273, "c": 7.354}, "sites": [["La", "2e", 0.25, 0, 0.2998], ["Cu", "2b", 0, 0.5, 0], ["Cu", "2e", 0.25, 0, 0.9078], ["In", "2f", 0.25, 0.5, 0.6743]], "relaxed_in": "r²SCAN", "starting_structure": "a calculated one from the Alexandria database"}, "values": {"magnetic_order": "ferromagnetic", "kind_of_order_is_decided_in_this_method": false, "net_moment_μB_per_formula_unit": 0.15, "magnetisation_T": 0.021, "spin_polarisation_at_fermi_level_percent": -1}, "ground_state": {"method": "r²SCAN", "program": "dft", "energy_above_hull_meV_per_atom": 35}, "notes_on_the_results": {"notes": ["Its moments are too faint for the states to be ranked, so the kind of order isn't decided.", "The polarisation is averaged over about 0.1 eV, and is negative since it favours the minority spin.", "Learned potentials relaxed some other structures of this formula and put them higher, and DFT didn't calculate them, so one may still be lower.", "The moment lies between the atoms. DFT often gives a metal weak moments that the real one lacks, so this one's may not be real."]}}